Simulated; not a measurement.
{"formula": "K3Ce3NpS8", "space_group": "R-3m", "property": "magnetic ground state among collinear orders", "method": {"name": "r²SCAN+rVV10", "program": "dft", "known_error": "On compounds of Ce, Yb and the actinides in our tests, it told rightly whether a magnet has a net moment or is an antiferromagnet in 29 of 41, and gave moments to 30 of 43 that have no magnetic order."}, "notes": ["The moments are spins alone, and a site's is that within a sphere whose radius is about 0.4 of its atom's shortest bond.", "A label such as S2 counts that element's sites, in the structure's order.", "r²SCAN leaves the 4f electron of trivalent Ce at the Fermi level, which can make an insulator a metal. A partly filled 4f shell has several states in r²SCAN, and a calculation can end in one that is up to 0.1 eV per atom above the lowest.", "A partly filled 5f shell has several states in r²SCAN, and a calculation can end in one that is up to 0.1 eV per atom above the lowest, with another gap and another ranking of the magnetic orders.", "The moments on neptunium are the spins alone, without the orbital moment, which opposes the spin and is usually as large or larger. The real moments on neptunium, and their order, may be quite different, or they may vanish.", "r²SCAN puts the filled 5f levels of neptunium too high and the empty ones too low, so the real gap may be much wider than r²SCAN's.", "The moment on Ce is the spin alone, without the orbital moment, which opposes the spin and is usually larger."], "caution": "Some of these results are doubtful; see the notes after them.", "values": {"magnetic_order": "ferromagnetic", "kind_of_order_is_decided_in_this_method": true, "net_moment_μB_per_formula_unit": 6.0, "magnetisation_T": 0.16, "site_moments_μB": {"Ce": 0.97, "Np": 3.0, "S2": -0.04}, "list_of_orders_from_another_structure_or_filling": [{"order": "parallel spins", "energy_meV_per_magnetic_atom": 0}, {"order": "spins opposed in 2/3 of the Ce–Ce pairs at 4.15 Å, 2/3 at 7.68 Å and 2/3 of the Ce–Np pairs at 4.15 Å", "energy_meV_per_magnetic_atom": 3.3}, {"order": "spins opposed in 2/3 of the Ce–Ce pairs at 4.15 Å, 2/3 at 7.68 Å and 1/3 of the Ce–Np pairs at 4.15 Å", "energy_meV_per_magnetic_atom": 3.6}, {"order": "Ce opposed to Np (spins opposed in none of the Ce–Ce pairs at 4.15 Å, none at 7.68 Å and all of the Ce–Np pairs at 4.15 Å) (0.8 μB on Ce)", "energy_meV_per_magnetic_atom": 13.9}]}, "structure": {"cell": {"a": 8.34, "c": 21.932}, "sites": [["K", "9d", 0.5, 0, 0.5], ["Ce", "9e", 0.5, 0, 0], ["Np", "3a", 0, 0, 0], ["S", "6c", 0, 0, 0.2636], ["S", "18h", 0.1592, 0.8408, 0.0666]], "relaxed_in": "r²SCAN+rVV10", "starting_structure": "a calculated one from the Alexandria database"}, "ground_state": {"method": "r²SCAN+rVV10", "program": "dft", "energy_above_hull_meV_per_atom": 26}, "notes_on_the_results": {"notes": ["By their coarse meshes of k-points, the list's energies can be several meV off.", "The runs in the list of orders had another structure, spin state or filling of the orbitals than the ground state, so their energies don't measure the coupling of its spins.", "This is the lowest state found from 11 collinear starts. The list's distances and energies, per Ce or Np atom, are from rougher runs with fewer k-points, on the structure to which parallel spins first relaxed. With the two compared states relaxed and with the full k-points, the best other state (spins opposed in 2/3 of the Ce–Ce pairs at 4.15 Å, 2/3 at 7.68 Å and 1/3 of Ce–Np at 4.15 Å) lies 2.9 meV per Ce or Np atom higher. The list leaves out further states, from +4.8 up.", "Parallel spins gain 27 meV per Ce or Np atom in another structure, to which an opposed order led, and the comparison allows for that. Much of that gain may come from another filling of the f orbitals, and not from the atoms' moves.", "Its bands and formation energy have no values with spin–orbit coupling, since the further runs for that didn't find the crystal's gap again, even without the coupling.", "The sizes of their spin moments in μB with the coupling, and in brackets without it, are: Ce 0.95 (0.94), Np 2.85 (3.05), net 5.84 (6.00) per formula unit."]}}